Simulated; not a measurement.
{"formula": "Bi3O4F", "space_group": "R-3m", "property": "relaxed structure and formation energy", "method": {"name": "r²SCAN", "program": "dft", "known_error": "On oxides and halides in our tests, it missed measured formation enthalpies by 0.07 eV per atom and volumes by 1% on average. Its competing phases and elements may have used any of our builds. Put on one zero, their energies agreed within 0.13 meV per atom in nine of ten, but about one magnetic run in fifty ended in another state."}, "notes": ["A learned potential took the relaxation's first steps, and DFT finished it. No distortion of lower symmetry was looked for, except any that an order of spins or orbitals brings, so the crystal may be unstable against one.", "The values with spin–orbit coupling rest on a further run, with no atom moved. All the others leave it out. In our tests on four compounds of Pb, formation energies lay 0.12 eV per atom below measured enthalpies on average without the coupling, and 0.03 below with it.", "The hull is built from a list of measured and predicted phases of these elements, in the same method. Most of those were relaxed by a learned potential and then loosely by DFT, which in a few left the potential's cell as it was.", "Without spin–orbit coupling, which lowers free atoms of Tl, Pb, Bi and Po, the cohesive energy is too high.", "A label such as Bi1 counts that element's sites, in the structure's order.", "The formation energy is relative to rhombohedral Bi, O₂ molecules and F₂ molecules.", "With spin–orbit coupling a gap in r²SCAN is usually too narrow, so it needn't be nearer the real one than the gap without."], "values": {"formation_energy_eV_per_atom": -1.5, "energy_above_hull_meV_per_atom": 32, "cohesive_energy_eV_per_atom": 3.89, "band_gap_eV": 2.69, "gap_is_direct": false, "least_direct_gap_eV": 2.71, "density_g_per_cm3": 9.37, "volume_Å3_per_atom": 15.72, "magnetic_order": "none", "formation_energy_with_spin_orbit_eV_per_atom": -1.321, "band_gap_with_spin_orbit_eV": 2.44, "least_direct_gap_with_spin_orbit_eV": 2.49, "dimensions_of_bonding": 3, "is_polar": false, "nearest_neighbours_Å": {"Bi–O": 2.12, "Bi–F": 2.8}, "neighbours": {"Bi1": "8 O (6 at 2.46 and 2 at 2.63 Å) [BiO₈ cube]", "Bi2": "4 O (1 at 2.12 and 3 at 2.31 Å) and 3 F at 2.80 Å", "O1": "4 Bi (3 at 2.31 and 1 at 2.63 Å)", "O2": "4 Bi (1 at 2.12 and 3 at 2.46 Å)", "F": "6 Bi at 2.80 Å"}, "shortest_distances_of_other_pairs_Å": {"Bi–Bi": 3.81}, "lowest_mixture_of_other_formulas": [{"formula": "Bi2O3", "space_group": "P2_1/c", "share_of_atoms": 0.625, "formation_energy_eV_per_atom": -1.284, "structure_is_from": "the Materials Project"}, {"formula": "BiOF", "space_group": "P4/nmm", "share_of_atoms": 0.375, "formation_energy_eV_per_atom": -1.944, "structure_is_from": "the Materials Project"}], "energy_above_that_mixture_meV_per_atom": 32}, "structure": {"cell": {"a": 3.927, "c": 28.247}, "sites": [["Bi", "3a", 0, 0, 0], ["Bi", "6c", 0, 0, 0.2249], ["O", "6c", 0, 0, 0.0931], ["O", "6c", 0, 0, 0.3], ["F", "3b", 0, 0, 0.5]], "relaxed_in": "r²SCAN", "before_relaxation": {"source": "a calculated one from the Alexandria database", "space_group": "R-3m", "cell": {"a": 3.956, "c": 28.765}, "sites": [["Bi", "3a", 0, 0, 0], ["Bi", "6c", 0, 0, 0.2254], ["O", "6c", 0, 0, 0.0929], ["O", "6c", 0, 0, 0.3004], ["F", "3b", 0, 0, 0.5]]}}, "notes_on_the_results": {"notes": ["Through its 8 O, Bi1 shares edges with 12 Bi. Through its 4 O and 3 F, Bi2 shares edges with 12 Bi, and corners with 3 Bi.", "Another structure of this formula, one from the Materials Project in space group P2/c, lies 18 meV per atom below the crystal. That structure has a formation energy of −1.518 eV per atom and 18.1 Å³ per atom, and is listed with 16 atoms in its primitive cell. On its own mesh of k-points, that structure's gap is 2.8 eV in r²SCAN.", "No moments survive from a start with parallel spins.", "The band gap is indirect, from Γ to the zone-boundary point k = (0.5, 0, 0.5). The least direct gap lies at the zone-boundary point k = (0.5, 0, 0.5). Here k is in the reciprocal axes of the conventional cell.", "Without spin–orbit coupling, a wide gap in r²SCAN of an oxide of Bi is typically within about 10% of the measured edge of absorption."]}, "run_times": {"relaxation_and_ground_state": ["The learned potential PET-MAD, first guess at the structure, which DFT may not use (8 atoms): 10 s on 4 vCPUs (Intel Xeon).", "r²SCAN single point, 2 runs (8 atoms): 5 s (64 k-points) and 8 s (100 k-points, spin-polarised) on 4 vCPUs (AMD EPYC).", "r²SCAN relaxation (8 atoms, 100 k-points, 7 steps): 11 s on 4 vCPUs (AMD EPYC).", "r²SCAN relaxation (8 atoms, 392 k-points, 2 steps): 6 s on 16 vCPUs (AMD EPYC).", "r²SCAN single point with band energies, 2 runs (8 atoms, 100 k-points): 7 s (bands at 14 k-points) and 8 s (bands at 60 k-points) on 4 vCPUs (AMD EPYC).", "r²SCAN+SOC single point with band energies (8 atoms, 64 k-points, bands at 8 k-points): 9 s on 4 vCPUs (AMD EPYC).", "r²SCAN+SOC single point with band energies (8 atoms, 64 k-points, with a search for the band edges over many further k-points): 8 s on 16 vCPUs (AMD EPYC).", "Together these used 7.6 vCPU-minutes."]}}